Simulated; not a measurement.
{"formula": "SrCuSF", "space_group": "P4/nmm", "property": "point defect", "of": {"defect": "F vacancy"}, "method": {"name": "HSE06 supercell at one k-point, with the atoms held where r²SCAN left them after a search in PBEsol, and corrected for its size", "program": "VASP 6.6.1, with our DFT code for the band gap and the permittivities, and pydefect 0.10.1 for the correction", "known_error": "Seven anion vacancies' levels were 0.5 eV from measured ones on average."}, "notes": ["Charges from +1 to −1 were calculated, in a supercell of 64 atoms whose images lie 11.1 Å apart. There, at one mean-value k-point, away from Γ, VASP relaxed six defect structures with PBEsol, and then, with r²SCAN, the best at each charge that the defect held. A relaxation stops, often at its first step in the second functional, once it is predicted to gain under 4 meV more in the first or 8 meV in the second, and that gain is counted. One that runs out of steps may have up to 50 meV left. The size correction (after Kumagai and Oba) uses a static permittivity of 10.9 to 13.3 by axis.", "The remaining notes are on the crystal's structure and ground state.", "r²SCAN puts Cu's and Ag's filled d levels too high, so such a compound's gap is typically 0.6 to 1.1 eV too narrow, and can close."], "caution": "Some of these results are doubtful; see the notes after them.", "values": {"host_band_gap_eV": 2.87, "stable_charges": [1, 0], "transition_levels": [{"charges": "+1/0", "above_valence_band_eV": 2.03, "below_conduction_band_eV": 0.84}]}, "structure": {"origin_choice": 2, "cell": {"a": 3.935, "c": 8.664}, "sites": [["Sr", "2c", 0.25, 0.25, 0.3308], ["Cu", "2a", 0.75, 0.25, 0], ["S", "2c", 0.25, 0.25, 0.8396], ["F", "2b", 0.75, 0.25, 0.5]], "relaxed_in": "r²SCAN", "starting_structure": "a calculated one from the Materials Project"}, "ground_state": {"method": "r²SCAN", "program": "our DFT code", "energy_above_hull_meV_per_atom": 0, "magnetic_order": "none"}, "notes_on_the_results": {"notes": ["VASP then ran HSE06 on three of the defect's structures and on the perfect cell, with the atoms held. Those are the states that were stable in r²SCAN or might become so, and the hybrid hasn't tested any other charge. The valence-band top is the perfect cell's highest level, moved by r²SCAN's step from its k-point to the true top, and the gap of 2.9 eV is HSE06's by our DFT code.", "As the Fermi level rises through the gap, the defect's charge goes from +1 to 0. (+1/0) lies 2.03 eV above the valence-band top and 0.84 eV below the conduction-band bottom. No negative state was found to be stable in the gap (though the crossing (0/−1) lies only 0.26 eV inside the conduction band).", "Counting from the valence-band top, the study from r²SCAN's energies, in the same gap, has (+1/0) at 2.03 eV.", "At a charge of +1, its 4 nearest Sr (at first 2.45 Å away) move about 0.15 Å outwards, and its 4 nearest F (at first 2.78 Å away) move about 0.2 Å inwards. At a charge of 0, with one unpaired electron and 73% of the atoms' spin on four Sr, its 4 nearest Sr (at first 2.45 Å away) move by under 0.05 Å on average, and its 4 nearest F (at first 2.78 Å away) move by under 0.05 Å on average.", "HSE06 often makes so wide a gap too narrow, by a few tenths of an eV or, in the widest, by over 2 eV, so levels may lie further from one edge or both than is given, and one just inside the true gap may be missed."]}, "run_times": {"this_property": ["Our DFT code, r²SCAN single point (8 atoms, 64 k-points): 7 s on 4 vCPUs (AMD EPYC).", "Our DFT code, HSE06 single point (8 atoms, 64 k-points): 14 s on 16 vCPUs (AMD EPYC).", "Our DFT code, r²SCAN single point with band energies (8 atoms, 128 k-points, bands at 4 k-points): 9 s on 4 vCPUs (AMD EPYC).", "Our DFT code, r²SCAN DFPT Γ-point phonons, permittivity and Born charges with their ground state (8 atoms, 100 k-points, further k-points of its own for the field's response): 30 s on 16 vCPUs (AMD EPYC).", "pydefect, finite-size charge corrections, 7 runs: 2 to 3 s each on 4 vCPUs (Intel Xeon), summing to 15 s.", "Its runs, timed or not, include those on the perfect crystal, and the semilocal search for the defect's structures."]}}